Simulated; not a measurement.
{"formula": "CrMn2Co", "space_group": "P4/mmm", "property": "electric field gradients and quadrupole couplings", "method": {"name": "r²SCAN", "program": "dft", "known_error": "In our tests on 74 crystals, none a known magnet or with a U, 83 quadrupole couplings lay typically 10% from the measured ones, but small ones can be far off, and in four salts with nearly degenerate d orbitals Fe's Mössbauer splittings were mostly 1.6 to 3 times too large."}, "notes": ["The gradients are for atoms at rest. Vzz is the tensor's principal value of largest size. A coupling is the size of eQVzz/h, for the isotope's tabulated quadrupole moment Q (Stone, IAEA, INDC(NDS)-0833, 2021).", "The gradients are those of the magnetic state, whose order, uneven filling of the orbitals or slight distortion can give a site a gradient or an asymmetry that the structure's symmetry forbids. Where it makes a site's atoms differ, the largest is given. An NQR line leaves out the hyperfine field of that order, which would split it.", "The remaining notes are on the crystal's structure and ground state.", "r²SCAN puts the magnetic metals Cr, Fe and Co too low in energy beside many of their compounds, so one that has been made can seem unstable, most of all where that element is among its competing phases.", "r²SCAN can give a metal moments that are too large, or that the real one lacks, and can choose the wrong order.", "r²SCAN's large moments on Mn made several metals' volumes over 5% too large in our tests."], "caution": "Some of these results are doubtful; see the notes after them.", "structure": {"cell": {"a": 2.955, "c": 5.765}, "sites": [["Cr", "1a", 0, 0, 0], ["Mn", "2h", 0.5, 0.5, 0.2608], ["Co", "1b", 0, 0, 0.5]], "relaxed_in": "r²SCAN", "starting_structure": "a calculated one from the Alexandria database"}, "values": {"sites": {"Cr": {"Vzz_1e21_V_per_m2": -0.85, "asymmetry": 0.0, "isotope": "53Cr", "quadrupole_coupling_size_MHz": 3.08, "highest_NQR_line_MHz": 1.54}, "Mn": {"Vzz_1e21_V_per_m2": -0.61, "asymmetry": 0.0, "isotope": "55Mn", "quadrupole_coupling_size_MHz": 4.89, "highest_NQR_line_MHz": 1.47}, "Co": {"Vzz_1e21_V_per_m2": 1.06, "asymmetry": 0.0, "Vzz_axis": "along c", "isotope": "59Co", "quadrupole_coupling_size_MHz": 10.7, "highest_NQR_line_MHz": 2.3}}}, "ground_state": {"method": "r²SCAN", "program": "dft", "energy_above_hull_meV_per_atom": 12, "magnetic_order": "ferrimagnetic"}, "notes_on_the_results": {"notes": ["By Löwdin's projections, Co's d orbitals hold 7.86 electrons, and dxy + dx²−y² − (dxz + dyz)/2 − dz² is −0.01, with z along the axis of Vzz. These counts move charge from anions to cations, so they compare only between sites with like neighbours, and to about 0.03 electron. A positive imbalance makes Vzz more positive, but uneven p orbitals, which aren't counted, often outweigh it.", "At Cr and Mn, a coarser mesh of k-points may change the gradient by up to a quarter, or by 0.04 × 10²¹ V/m² where it is small.", "The remaining notes are on the crystal's structure and ground state.", "Another structure of this formula, one from the Materials Project in space group Fm-3m, lies 9 meV per atom below the crystal."]}, "run_times": {"this_property": ["r²SCAN single point with electric field gradients, 2 runs (4 atoms, spin-polarised): 49 s (7,938 k-points) and 1.9 min (20,184 k-points) on 16 vCPUs (Intel Xeon).", "r²SCAN single point (4 atoms, 3,872 k-points, spin-polarised): 2.9 min on 4 vCPUs (Intel Xeon).", "Together these used 55 vCPU-minutes."]}}